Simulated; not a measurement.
{"formula": "Ba6SnNb4O18", "space_group": "R-3m", "property": "point defect", "of": {"defect": "Nb on Sn's site"}, "method": {"name": "HSE06 supercell at one k-point, with the atoms held where r²SCAN left them after a search in PBEsol, and corrected for its size", "program": "VASP 6.6.1, with our DFT code for the band gap and the permittivities, and pydefect 0.10.1 for the correction"}, "notes": ["Charges from +1 to −3 were calculated, in a supercell of 87 atoms whose images lie 10.1 Å apart. There, at one mean-value k-point, away from Γ, VASP relaxed 19 defect structures with PBEsol, and then, with r²SCAN, the best at each charge that the defect held. A relaxation stops, often at its first step in the second functional, once it is predicted to gain under 4 meV more in the first or 8 meV in the second, and that gain is counted. One that runs out of steps may have up to 50 meV left. The size correction (after Kumagai and Oba) uses a static permittivity of 20 to 37 by axis.", "Where Nb has a partly filled d or f shell, its levels are less sure, since its structures and spins come from semilocal functionals, and a hybrid too can misplace such a shell.", "Each charge's spin was chosen at a k-point that splits degenerate levels, and in PBEsol unless another came close there, so a higher one may be the true one. Only the nearest neighbours are listed, so longer bonds may be left out.", "The remaining notes are on the crystal's structure and ground state.", "In a wide-gap oxide of Ti, V, Nb, Ta, Mo or W, the gap in r²SCAN is typically 0 to 15% below the measured edge of absorption, by our tests."], "caution": "Some of these results are doubtful; see the notes after them.", "values": {"host_band_gap_eV": 4.76, "stable_charges": null, "transition_levels": [{"charges": "+1/0", "above_valence_band_eV": 3.82, "below_conduction_band_eV": 0.95}, {"charges": "0/-1", "above_valence_band_eV": 3.95, "below_conduction_band_eV": 0.82}, {"charges": "-1/-2", "above_valence_band_eV": null, "below_conduction_band_eV": null}, {"charges": "-2/-3", "above_valence_band_eV": null, "below_conduction_band_eV": null}]}, "structure": {"cell": {"a": 5.816, "c": 42.607}, "sites": [["Ba", "6c", 0, 0, 0.086], ["Ba", "6c", 0, 0, 0.1864], ["Ba", "6c", 0, 0, 0.3614], ["Sn", "3a", 0, 0, 0], ["Nb", "6c", 0, 0, 0.2762], ["Nb", "6c", 0, 0, 0.4492], ["O", "18h", 0.1635, 0.8365, 0.6944], ["O", "18h", 0.1636, 0.8364, 0.2521], ["O", "18h", 0.1634, 0.8366, 0.5313]], "relaxed_in": "r²SCAN", "starting_structure": "a calculated one from the Materials Cloud three-dimensional crystals database, as copied in the data set Massive Atomic Diversity"}, "ground_state": {"method": "r²SCAN", "program": "our DFT code", "energy_above_hull_meV_per_atom": 0, "magnetic_order": "none"}, "notes_on_the_results": {"notes": ["VASP then ran HSE06 on five of the defect's structures and on the perfect cell, with the atoms held. Those are the states that were stable in r²SCAN or might become so, with any other spin that lay lowest in PBEsol but that neither of the two could hold, and the hybrid hasn't tested any other charge. The valence-band top is the perfect cell's highest level, moved by r²SCAN's step from its k-point to the true top, and the gap of 4.8 eV is HSE06's by our DFT code. These values leave out spin–orbit coupling, which narrows the ground state's gap by 0.02 eV.", "The study in r²SCAN has these doubts. At a charge of −2, but for the move of the conduction-band bottom to HSE06's, electrons are bound hardly more deeply than in the perfect crystal, if at all, and may lie on the host. So that charge isn't counted. Whether a charge more negative than 0 is stable isn't known, since that turns on an energy that this method can't give. The hybrid ran only on its structures, so a level beside a charge of −2 isn't settled here either.", "As the Fermi level rises through the gap, the defect's charge seems to go from +1 to 0, then −1, then −2, then −3. (+1/0) lies 3.82 eV above the valence-band top and 0.95 eV below the conduction-band bottom. (0/−1) lies 3.95 eV above the valence-band top and 0.82 eV below the conduction-band bottom. (−1/−2) isn't settled, and came out 4.03 eV above the valence-band top and 0.73 eV below the conduction-band bottom. (−2/−3) isn't settled, and came out 4.28 eV above the valence-band top and 0.48 eV below the conduction-band bottom.", "Counting from the valence-band top, the study from r²SCAN's energies, in the same gap, has (+1/0) at 3.80 eV; (0/−2) at 3.86 eV; (−2/−3) at 4.13 eV. Not all of that study's levels are settled.", "At a charge of +1, it has 6 O at 2.02 Å, where Sn had 6 O at 2.08 Å. At a charge of 0, with one unpaired electron and 60% of the atoms' spin on one Nb, it has 6 O at 2.01 to 2.07 Å, where Sn had 6 O at 2.08 Å. At a charge of −1, with two unpaired electrons and 55% of the atoms' spin on one Nb, it has 6 O at 2.08 to 2.11 Å, where Sn had 6 O at 2.08 Å. At a charge of −2, with three unpaired electrons and 42% of the atoms' spin on one Nb, it has 6 O at 2.09 Å, where Sn had 6 O at 2.08 Å. At a charge of −3, with two unpaired electrons and 36% of the atoms' spin on one Nb, it has 6 O at 2.09 Å, where Sn had 6 O at 2.08 Å.", "The charge 0 is stable by only 0.07 eV, which is within this method's error, so it may not be stable at all. In such a compound of Nb, HSE06's gap may be too wide as well as too narrow, and the levels' depths err with it."], "on_the_method": {"known_error": "This sort of defect wasn't checked systematically, but donors' levels deeper than 0.1 eV were 0.3 eV from measured ones on average, and anion vacancies' 0.5 eV."}}, "run_times": {"this_property": ["Our DFT code, r²SCAN single point (29 atoms, 32 k-points): 14 s on 4 vCPUs (AMD EPYC).", "Our DFT code, HSE06 single point with band energies (29 atoms, 16 k-points, bands at 5 k-points): 3.0 min on 16 vCPUs (AMD EPYC).", "Our DFT code, r²SCAN single point with band energies (29 atoms, 50 k-points, bands at 4 k-points): 18 s on 4 vCPUs (AMD EPYC).", "Our DFT code, r²SCAN DFPT Γ-point phonons, permittivity and Born charges with their ground state (29 atoms, 32 k-points, further k-points of its own for the field's response): 1.8 min on 16 vCPUs (AMD EPYC).", "pydefect, finite-size charge corrections, 26 runs: 2 to 4 s each on 4 vCPUs (AMD EPYC), summing to 69 s.", "Its runs, timed or not, include those on the perfect crystal, and the semilocal search for the defect's structures."]}}